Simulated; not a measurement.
{"material": "amorphous Ta₅₆Ti₃₇Nb₇ oxide", "nominal_atomic_percent": {"Nb": 2.11, "O": 69.83, "Ta": 16.89, "Ti": 11.16}, "how_its_cells_were_made": "The learned potential PET-MAD-S 1.6 cooled 6 melts of about 98 atoms (starting temperature 3600 to 4500 K) at 79 to 99 K/ps, with its pressure corrected to DFT's, to 45% of their starting temperature, and then to 300 K in a few ps. VASP, in r²SCAN+rVV10 without spin, then relaxed each glass's atoms and volume at 0 K. Springs kept the hot anions from pairing. So fast a quench leaves more disorder than a real glass has, and the composition may really crystallise or unmix.", "cell": "Number 4 of 6. One cell's values scatter about the glass's.", "atoms_in_the_cell": {"Nb": 2, "O": 67, "Ta": 16, "Ti": 11}, "structure": {"method": "A learned potential's quench, last relaxed in r²SCAN+rVV10 by our DFT code.", "cubic_cell_side_angstrom": 10.789, "positions_angstrom": {"Nb": [[1.31, 3.05, 0.37], [1.55, 3.89, 4.34]], "O": [[5.75, 0.94, 10.75], [1.8, 7.76, 7.27], [3.15, 3.79, 3.23], [5.82, 8.72, 10.65], [0.25, 6.96, 2.12], [9.34, 4.33, 10.25], [1.02, 5.42, 8.12], [3.45, 1.05, 7.53], [10.44, 3.14, 4.75], [8.1, 2.59, 8.86], [0.04, 9.07, 9.27], [2.19, 3.33, 6.23], [6.68, 6.81, 5.41], [10.53, 6.8, 10.46], [8.29, 1.83, 6.19], [4.42, 5.85, 9.05], [4.52, 8.68, 8.47], [8.04, 8.12, 2.78], [3.97, 0.84, 4.76], [3.18, 6.3, 1.67], [0.65, 0.18, 0.58], [9.66, 10.71, 4.4], [7.68, 6.97, 0.41], [2.14, 8.71, 1.0], [3.26, 0.11, 10.11], [3.3, 10.68, 2.54], [6.87, 4.84, 9.86], [7.79, 0.96, 3.32], [3.46, 8.87, 5.05], [6.27, 9.87, 4.67], [7.18, 5.13, 7.43], [5.53, 4.57, 3.97], [3.76, 6.36, 4.22], [9.2, 5.87, 5.14], [7.16, 7.96, 7.72], [10.44, 2.67, 1.03], [8.14, 9.79, 9.5], [8.51, 0.77, 0.62], [1.6, 2.89, 9.32], [10.06, 1.25, 9.48], [6.03, 6.32, 2.08], [6.78, 10.06, 2.03], [0.44, 4.54, 2.97], [1.83, 1.89, 4.2], [1.48, 5.55, 5.25], [5.93, 0.09, 8.21], [4.89, 4.3, 6.68], [5.21, 4.28, 1.16], [2.06, 7.21, 9.67], [8.58, 8.66, 5.29], [9.31, 6.22, 8.14], [2.61, 1.98, 1.32], [1.52, 4.83, 0.49], [10.08, 8.02, 6.97], [9.58, 9.0, 0.97], [8.66, 5.45, 2.09], [9.97, 3.61, 7.58], [9.71, 10.65, 7.1], [4.88, 8.49, 2.64], [1.32, 10.44, 5.91], [8.15, 3.44, 3.78], [5.33, 1.77, 2.56], [0.62, 1.73, 7.13], [0.8, 8.21, 4.81], [3.89, 6.71, 6.62], [7.48, 3.02, 1.02], [4.79, 2.92, 9.11]], "Ta": [[5.53, 4.54, 8.46], [8.33, 7.04, 6.5], [2.28, 7.3, 5.4], [4.59, 1.04, 9.15], [3.59, 1.83, 3.04], [1.63, 6.86, 0.81], [6.46, 9.2, 8.92], [9.86, 10.24, 10.37], [6.48, 8.13, 1.53], [5.18, 5.7, 5.4], [8.99, 1.86, 4.54], [4.5, 9.8, 3.92], [7.92, 9.78, 3.77], [2.24, 1.22, 6.11], [9.43, 4.78, 3.65], [0.26, 7.21, 8.54]], "Ti": [[8.91, 2.52, 10.63], [8.6, 4.47, 8.62], [9.59, 1.59, 7.71], [2.33, 10.48, 0.85], [4.49, 5.29, 2.5], [6.94, 4.92, 0.92], [9.44, 7.18, 1.14], [3.45, 7.33, 8.34], [10.43, 9.53, 5.83], [1.04, 3.68, 7.74], [6.83, 1.16, 1.4]]}}, "density": {"method": "The volume that VASP's r²SCAN+rVV10 gave after the learned potential's quench.", "known_error": "It was 4% from the measured density (root mean square) in 45 oxide glasses and dense films.", "g_per_cm3": 6.19}, "thermal_conductivity": {"method": "Calculated by the harmonic theory of Allen and Feldman, in r²SCAN+rVV10 without spin, by our plane-wave PAW DFT code. That relaxed the cell's atoms again at its volume, to 0.003 eV/Å, and found its force constants by perturbation theory, at 500 eV and Γ. They were interpolated to 4×4×4 wavevectors, with the long-ranged forces of the Born charges. A mode's diffusivity sums its couplings to the others by the heat flux, and we gave that sum's delta function a Gaussian's standard deviation of 1.2 meV, which is four spacings of the lower half of the modes. The modes have Bose–Einstein statistics, and the structure is frozen at every temperature. Anharmonicity, the long free paths of sound waves, any electrons' heat and a film's interfaces are left out.", "known_error": "It usually reads low, and it failed its check on films. For about 55 bulk oxide glasses at room temperature, it gave a median 0.8 of the measured value, and 0.65 to 1.1 for eight in ten. About a quarter of those were measured as diffusivities, which we multiplied by our own heat capacities. For 19 oxide and nitride films the median was 0.8 too, but that range was 0.5 to 1.6, and it predicted the changes between one laboratory's films no better than assuming none. In–Zn and In–Ga–Zn oxides read 0.45 to 0.75, and no oxide of Hf or Zr could be checked. Other temperatures are nearly unchecked, and the cold values can be much lower still, as Si₃N₄'s was at 100 K.", "at_300_k_w_per_m_k": 0.824, "along_x_y_and_z_at_300_k_w_per_m_k": [0.803, 0.923, 0.746], "by_temperature_w_per_m_k": {"100 K": 0.401, "150 K": 0.559, "200 K": 0.676, "250 K": 0.761, "300 K": 0.824, "400 K": 0.906, "500 K": 0.954, "600 K": 0.984}}, "dielectric_response": {"method": "Perturbation theory in r²SCAN+rVV10 by our DFT code, on a shifted 2×2×2 mesh, with the ions' part from the harmonic modes at Γ. One soft mode can dominate that part in a cell.", "known_error": "These weren't themselves checked against measurements. In 356 oxide cells both constants were a median 2% above those of a method in VASP, whose static constant erred by about 25% against measured oxides. That one was 1.6 to 1.8 times too high for five of nine films with much La or Zr, and only 0.4 to 0.6 of the four highest measured constants, those of Nb₂O₅, SrTa₂O₆, LaLuO₃ and a bismuth borate.", "electronic_dielectric_constant": 4.71, "static_dielectric_constant": 23.7, "mean_born_charges_e": {"Nb": 5.7, "O": -2.54, "Ta": 6.35, "Ti": 5.23}}, "run_times": ["r²SCAN+rVV10 relaxation, perturbation theory with a field and Allen–Feldman sums in our DFT code (96 atoms): 448 s on 16 vCPUs (AMD EPYC)."]}